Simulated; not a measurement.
{"formula": "Hf2ZrFe2Pd2As4", "space_group": "Pm", "property": "orbital make-up of the electronic states", "method": {"name": "r²SCAN, with Löwdin's projections of the states", "program": "our DFT code", "known_error": "In our tests on 61 crystals, our DFT code and VASP agreed within 0.05 eV on a centre and 1 point on a share nine times in ten, but another choice of orbitals often changes a share by 10 to 60% of itself, and typically moves a centre by 0.1 eV, or by 0.3 for an early metal's d and 0.7 for a metal's p."}, "notes": ["Our DFT code projects the states on free atoms' orbitals, made orthogonal by Löwdin's method, and our own script averages over energy, so counts and shares are approximate.", "A shell's centre is the mean energy of the middle 80% of its filled states, over all its element's atoms, and its marks are the means around their 10% and 90% points. Its count includes its share of the bonds, so a formally empty shell has one too.", "Energies are from the Fermi level, and states are counted down to −12 eV, or −17 for Hf 5d, Zr 4d, As 4s and As 4p. A shell may have gaps between its marks, so its centre is a mean and needn't be a level. Weight in a distant band can pull a mark far out, and the centre too.", "Densities of states are of both spins, and are converged to about 5%, except beside narrow peaks and in dips. Those at the Fermi level are averaged over about 0.1 eV, so beside a steep edge they take in its tail.", "The rest of the states lies in shells that aren't named, such as most elements' outer s, or in no orbital, as between the atoms. Most metals' empty p shells aren't projected on, so their neighbours' counts and shares take in part of that weight.", "These states are calculated without spin–orbit coupling, which would split Hf 5d.", "The remaining notes are on the crystal's structure and ground state.", "r²SCAN puts the magnetic metals Cr, Fe and Co too low in energy beside many of their compounds, so one that has been made can seem unstable, most of all where that element is among its competing phases.", "r²SCAN can give a metal moments that are too large, or that the real one lacks, and can choose the wrong order."], "structure": {"cell": {"a": 6.575, "b": 3.831, "c": 7.585, "beta": 88.5}, "sites": [["Hf", "1a", 0, 0, 0], ["Hf", "1b", 0.4153, 0.5, 0.5024], ["Zr", "1a", 0.5055, 0, 0.1369], ["Fe", "1a", 0.5654, 0, 0.7782], ["Fe", "1b", 0.3466, 0.5, 0.8642], ["Pd", "1a", 0.1011, 0, 0.3829], ["Pd", "1b", 0.8027, 0.5, 0.2582], ["As", "1a", 0.1944, 0, 0.698], ["As", "1a", 0.7082, 0, 0.4717], ["As", "1b", 0.2123, 0.5, 0.1761], ["As", "1b", 0.7263, 0.5, 0.9186]], "relaxed_in": "r²SCAN", "starting_structure": "a calculated one from the Open Quantum Materials Database"}, "values": {"filled_shells": {"Hf 5d": {"electrons_per_atom": 3.1, "centre_eV": -3.18, "lower_mark_eV": null, "upper_mark_eV": -0.8}, "Zr 4d": {"electrons_per_atom": 3.1, "centre_eV": -2.96, "lower_mark_eV": -7.5, "upper_mark_eV": -0.7}, "Fe 3d": {"electrons_per_atom": 6.8, "centre_eV": -2.74, "lower_mark_eV": -4.8, "upper_mark_eV": -0.9}, "Pd 4d": {"electrons_per_atom": 9.2, "centre_eV": -3.71, "lower_mark_eV": -5.5, "upper_mark_eV": -1.8}, "As 4s": {"electrons_per_atom": 1.5, "centre_eV": -12.14, "lower_mark_eV": -13.0, "upper_mark_eV": -7.8}, "As 4p": {"electrons_per_atom": 3.8, "centre_eV": -4.22, "lower_mark_eV": -6.4, "upper_mark_eV": -1.4}}, "states_at_the_fermi_level_per_eV_per_atom": 0.17, "mean_states_per_eV_per_atom_in_ranges_from_the_fermi_level": {"−1.5 to 0 eV": 0.51, "−0.3 to 0 eV": 0.21, "0 to 0.3 eV": 0.33, "0 to 1.5 eV": 0.57}, "shares_at_the_fermi_level_percent": {"Fe 3d": 29, "Hf 5d": 25, "Zr 4d": 17, "As 4p": 14, "Pd 4d": 9, "As 4s": 1, "the rest": 5}, "states_at_the_fermi_level_per_eV_per_atom_of_its_element": {"Hf 5d": 0.23, "Zr 4d": 0.31, "Fe 3d": 0.27, "Pd 4d": 0.083, "As 4s": 0.004, "As 4p": 0.066}}, "ground_state": {"method": "r²SCAN", "program": "our DFT code", "energy_above_hull_meV_per_atom": 49, "magnetic_order": "ferromagnetic"}, "notes_on_the_results": {"notes": ["Part of Hf 5d lies far down, among the s bands, which pull its lower mark down to −8.5 eV, so that isn't given as a value.", "Within 1.5 eV of the Fermi level the density of states, per eV and atom and averaged over about 0.1 eV, is highest (0.77) at −1.15 eV. Within 1.5 eV of the Fermi level it is lowest (0.16) at −0.05 eV."]}, "run_times": {"this_property": ["Our DFT code, r²SCAN single point with density of states (11 atoms, 270 k-points, 1,530-point k-mesh for the density of states, spin-polarised): 3.7 min on 16 vCPUs (AMD EPYC)."]}}